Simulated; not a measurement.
{"formula": "Mn3PtN", "space_group": "Pm-3m", "property": "magnetic moments under pressure", "method": {"name": "r²SCAN, from cells of slightly less and more volume with the shape and atoms relaxed, at 0 K", "program": "dft", "known_error": "In our tests of r²SCAN on three strongly magnetic metals, the net moment's fall with pressure was within 12% of the measured one in two of them, but three times too small in YFe₂, and in 29 crystals whose d ln m/d ln V was 1 or more, another meta-GGA found no magnetic order in half, and typically differed by a factor of two in the rest."}, "notes": ["r²SCAN can give V, Cr or Mn moments that are too large, or that the real metal lacks, and may then make it far too soft. In one test, on ten metals in which a third or more of the atoms were of those elements and had at least 1 μB, three bulk moduli were 24 to 43% below the measured ones, and the rest within 18%.", "The values leave out spin–orbit coupling.", "The remaining notes are on the crystal's structure and ground state.", "r²SCAN can give a metal moments that are too large, or that the real one lacks, and can choose the wrong order.", "r²SCAN's large moments on Mn made several metals' volumes over 5% too large in our tests."], "caution": "The crystal's structure or ground state is in some doubt; see the notes after the results.", "values": {"log_moment_slope_with_log_volume": 0.72, "hydrostatic_bulk_modulus_GPa": 139}, "structure": {"cell": {"a": 3.99}, "sites": [["Mn", "3c", 0, 0.5, 0.5], ["Pt", "1a", 0, 0, 0], ["N", "1b", 0.5, 0.5, 0.5]], "relaxed_in": "r²SCAN", "starting_structure": "a measured one from the Crystallography Open Database"}, "ground_state": {"method": "r²SCAN", "program": "dft", "energy_above_hull_meV_per_atom": 0, "magnetic_order": "antiferromagnetic"}, "notes_on_the_results": {"notes": ["With 2% less and more volume (steps of 0.02 in ln V), and the shape and atoms relaxed, in the same magnetic order, the pressure changes by +2.79 and −2.75 GPa, which is a bulk modulus of 139 GPa.", "The integral of the spin density's size, which is 2.43 μB per atom, changes by −1.56% when squeezed and by +1.34% when stretched, so d ln m/d ln V is 0.72.", "The remaining notes are on the crystal's structure and ground state.", "In its magnetic order, a distortion strains the crystal by up to 2.1% and shifts atoms by up to 0.03 Å, which is averaged out in the structure that is given."]}, "run_times": {"this_property": ["r²SCAN relaxation in a fixed cell, 7 runs (10 atoms, 720 k-points, spin-polarised): from 53 s to 1.8 min (both of those: 4 steps) on 16 vCPUs (AMD EPYC), summing to 8.9 min."]}}